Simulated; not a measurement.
{"molecule": "MoCl4Br", "what": "How bromotetrachloromolybdenum ionises, takes up an electron and breaks into ions, in the gas", "formula": "BrCl4Mo", "about": "Each species is calculated as one molecule in vacuum, in its lowest form found. Molecules are chosen to fill series, and some have never been made.", "series": ["The ions of MCl4Br, in the gas", "The ions of MoCl4X, in the gas", "The ions of MoClₙBr, in the gas", "The ions of MoCl₅₋ₙBrₙ, in the gas", "Ions by the loss of Cl from MCl4Br, in the gas", "Ions by the loss of Cl from MoCl4X, in the gas", "Ions by the loss of Cl from MoClₙBr, in the gas", "Ions by the loss of Cl from MoCl₅₋ₙBrₙ, in the gas", "Ions by the loss of Br from MCl4Br, in the gas", "Ions by the loss of X from MoCl4X, in the gas", "Ions by the loss of Br from MoClₙBr, in the gas", "Ions by the loss of Br from MoCl₅₋ₙBrₙ, in the gas"], "method": {"program": "PySCF 2.15.1, with density fitting. Our own code converges most of its orbitals, by direct minimisation, moves the atoms, and does some of its sums in a faster order.", "structures": "Relaxed in ωB97X-D3(BJ) and def2-TZVP (def2-SVP on C and H past 12 atoms), with core potentials beyond Kr, and with diffuse s and p functions for an anion. Differences of its forces gave the harmonic vibrations. Hirshfeld's charges and spins rest on spherical, spin-restricted Hartree–Fock atoms in their ground configurations, with fractional fillings.", "search": "A neutral's shapes, conformers and spins were searched with the learned potential OrbMol-v2, and then with DFT. Each ion was relaxed in its likely spins, first in def2-SVP, from the neutral's structure, from forms that the potential proposed and, with up to 8 atoms, from stretched and bent ones. It's the lowest form that any start reached, even if its bonds changed. Other isomers weren't searched for, and may lie lower.", "energies": "Differences of single points on those structures, with all electrons and scalar relativity (X2C), in x2c-TZVPPall with diffuse s, p and d functions (on H, x2c-TZVPall with a diffuse s). Each electronic state is the lowest found in ωB97X-D3(BJ), and the other methods start from it. Open shells are unrestricted, and so is a singlet where that was found to lower it. The main method is ωB97M-V, whose VV10 term is added after convergence, and B2GP-PLYP is a double hybrid. Each species has the spin that is lowest in ωB97M-V, unless all three other functionals put another lower. PBE0, and r²SCAN more so, tend to spread a hole or an extra electron too widely, which makes such ions too stable. An anion counts only if it holds its electron, in ωB97M-V and at its own structure, since the energy of one that doesn't depends on the basis.", "CCSD(T)": "On BHandHLYP's determinant of the same state, in x2c-QZVPPall with diffuse s to f functions (on H, x2c-TZVPPall with diffuse s and p). The empty orbitals are cut to the natural ones with fillings over about 10⁻⁴, and MP2 adds the rest. The valence is correlated, with the outer core of groups 1 to 12 and the filled d shell of groups 13 and 14. It isn't extrapolated to a complete basis.", "shared_terms": "Every method's value includes the same spin–orbit shift, from two-component X2C with Boettger's screening, in a split-valence basis, with 30% exact and 70% non-collinear Slater exchange, whose spin part is scaled where a transition metal's spin would otherwise change. In tests that scaling itself lowered a state by up to 0.14 eV (2% of an ionisation energy), and which states had it isn't recorded. The shift can also miss much of a degenerate level's lowering, which matters most in small radicals of heavy metals. Adiabatic values and thresholds are for 0 K, with the same unscaled zero-point energies. Vertical ones have none. An affinity is positive where the anion lies below the neutral.", "neutrals_whose_search_was_refined_in_PBE0-D3(BJ)_in_dft": ["MoCl4"]}, "checks_against_measurements": ["On 24 measured vertical ionisation energies of transition metals' compounds (d⁰ and d¹⁰ halides and oxides, metallocenes and two carbonyls), ωB97M-V is off by a mean of 0.22 eV (2.3%), which passes the limit of 5% that was set beforehand, as do its trends. It had no case like this one, so this counts as unchecked.", "On 23 measured adiabatic ionisation energies of transition metals' compounds (small oxides, carbonyls, Cp compounds and three monofluorides), ωB97M-V is off by a mean of 0.22 eV (2.9%), which passes the limit of 5% that was set beforehand, as do its trends. It had no case like this one, so this counts as unchecked.", "On 36 measured adiabatic electron affinities of transition metals' compounds (mostly oxides and carbonyls, with only two halides), ωB97M-V is off by a mean of 0.20 eV (9.8%), which passes the limit of 12% that was set beforehand, as do its trends. It had no case like this one, so this counts as unchecked.", "On 14 measured vertical detachment energies (two thirds of them of metal halides' closed-shell anions), ωB97M-V is off by a mean of 0.13 eV (2.7%), but that is too few to judge. It gave no value for 1 more. Its mean signed error is -2.0%, and its largest is 0.22 eV. Its differences between related molecules are 17% off, and 5 of the 5 that are clearly not zero have the right sign. The other methods' mean errors are PBE0-D3(BJ) 11.1% on 14, r²SCAN-D4 15.0% on 14, B2GP-PLYP-D3(BJ) 5.4% on 14, CCSD(T) 1.2% on 14.", "On 16 measured thresholds of dissociative ionisation (of halomethanes, three hydrides and three carbonyls), ωB97M-V is off by a mean of 0.25 eV (2.1%), which passes the limit of 3% that was set beforehand, as do its trends. It had no case like this one, so this counts as unchecked.", "Vertical affinities and the other thresholds have no check of their own."], "check_of_the_search": "120 of these molecules, of up to 25 atoms, were drawn at random and calculated again from other starts, with twice the search. Of 63 main-group ones, 59 kept their ionisation energies and adiabatic affinity within 0.05 eV (about 0.5% of an ionisation energy), and in 1 a value changed by over 0.2 eV or only one search found the ion. Of 57 with a transition metal, 54 kept their ionisation energies and adiabatic affinity within 0.05 eV (about 0.5% of an ionisation energy), and in none a value changed by over 0.2 eV or only one search found the ion.", "check_in_a_second_code": "Psi4 1.11 repeated ωB97M-V's single points for 56 small molecules drawn at random, from its own first guess and with no search for the electronic state. Of 99 adiabatic ionisation energies and affinities, 88 agree within 0.02 eV (about 0.2% of an ionisation energy, or 1% of an affinity), and 9 differ by over 0.1 eV. In 8 of those Psi4's total energies are the higher, as they would be if it stopped in a higher state. The median difference is 0.3 meV. ", "doubts": ["Some of these results are doubtful; see the notes after them."], "ionisation": {"vertical_ionisation_energy": {"eV": {"ωB97M-V": 9.46, "PBE0-D3(BJ)": 9.14, "r²SCAN-D4": 8.77, "B2GP-PLYP-D3(BJ)": 8.73, "CCSD(T)": 9.06}, "agreement": "They agree on its sign, and span 0.73 eV (8% of ωB97M-V's).", "of_which_eV": {"spin–orbit": 0.01}}, "adiabatic_ionisation_energy": {"eV": {"ωB97M-V": 9.37, "PBE0-D3(BJ)": 9.08, "r²SCAN-D4": 8.81, "B2GP-PLYP-D3(BJ)": 8.76, "CCSD(T)": 9.06}, "agreement": "They agree on its sign, and span 0.61 eV (7% of ωB97M-V's).", "of_which_eV": {"zero-point": 0.02, "spin–orbit": 0.01}}, "the_ion's_relaxation_from_the_neutral's_structure_in_ωB97M-V_eV": -0.11, "the_orbital_that_is_emptied_in_ωB97M-V": {"percent_on": {"Mo 4d": 60, "Cl 3p": 29, "Br 4p": 8}, "rms_radius_Å": 1.7, "without_that_electron_it_is_a": "singlet"}}, "attachment": {"vertical_electron_affinity": {"eV": {"ωB97M-V": 3.98, "PBE0-D3(BJ)": 3.73, "r²SCAN-D4": 3.45, "B2GP-PLYP-D3(BJ)": 3.56, "CCSD(T)": 3.78}, "agreement": "They agree on its sign, and span 0.53 eV (13% of ωB97M-V's).", "of_which_eV": {"spin–orbit": -0.02}}, "adiabatic_electron_affinity": {"eV": {"ωB97M-V": 4.42, "PBE0-D3(BJ)": 4.12, "r²SCAN-D4": 3.91, "B2GP-PLYP-D3(BJ)": 3.97, "CCSD(T)": 4.21}, "agreement": "They agree on its sign, and span 0.51 eV (12% of ωB97M-V's).", "of_which_eV": {"zero-point": 0.02, "spin–orbit": -0.02}}, "anion's_vertical_detachment_energy": {"eV": {"ωB97M-V": 4.56, "PBE0-D3(BJ)": 4.23, "r²SCAN-D4": 3.92, "B2GP-PLYP-D3(BJ)": 4.05, "CCSD(T)": 4.29}, "agreement": "They agree on its sign, and span 0.64 eV (14% of ωB97M-V's).", "of_which_eV": {"spin–orbit": -0.07}}, "the_ion's_relaxation_from_the_neutral's_structure_in_ωB97M-V_eV": -0.42, "the_extra_electron's_orbital_in_the_relaxed_anion_in_ωB97M-V": {"percent_on": {"Mo 4d": 63, "Cl 3p": 22, "Br 4p": 12}, "rms_radius_Å": 1.8, "without_that_electron_it_is_a": "doublet"}}, "breaking": {"a_threshold_is": "The least energy that an electron has to bring, for two parts at rest in their lowest forms. An ion can appear later than that, since no barrier or rate of breaking is calculated, and attachment happens only at the molecule's resonances, which aren't calculated either. A negative threshold means that the step gives out energy. To break a bond into neutrals or an ion pair, an electron usually has to excite the molecule first, which can take several eV more than the energy given. Only the breaks that are listed were calculated, and another, such as one within a ligand or the loss of H2 or HX, may need less.", "breaks": [{"parts": [{"species": "MoCl3Br", "name": "bromotrichloromolybdenum", "spins": {"MoCl3Br": "triplet", "MoCl3Br⁺": "doublet", "MoCl3Br⁻": "quartet"}, "in_ωB97M-V_eV": {"adiabatic ionisation energy": 8.87, "adiabatic electron affinity": 2.96}}, {"species": "Cl", "name": "chlorine atom", "spins": {"Cl": "doublet", "Cl⁺": "triplet", "Cl⁻": "singlet"}, "in_ωB97M-V_eV": {"adiabatic ionisation energy": 12.99, "adiabatic electron affinity": 3.59}}], "thresholds": [{"bond dissociation energy at 0 K": "MoCl4Br → MoCl3Br + Cl", "eV": {"ωB97M-V": 1.69, "PBE0-D3(BJ)": 1.86, "r²SCAN-D4": 2.08, "B2GP-PLYP-D3(BJ)": 2.04, "CCSD(T)": 1.86}, "agreement": "They agree on its sign, and span 0.39 eV (23% of ωB97M-V's).", "of_which_eV": {"zero-point": -0.05, "spin–orbit": -0.02}}, {"dissociative ionisation": "e⁻ + MoCl4Br → MoCl3Br⁺ + Cl + 2 e⁻", "eV": {"ωB97M-V": 10.56, "PBE0-D3(BJ)": 10.55, "r²SCAN-D4": 10.57, "B2GP-PLYP-D3(BJ)": 10.5, "CCSD(T)": 10.53}, "agreement": "They agree on its sign, and span 0.07 eV (1% of ωB97M-V's).", "of_which_eV": {"zero-point": -0.03, "spin–orbit": -0.03}, "dissociation_energy_of_MoCl4Br⁺_into_these_in_ωB97M-V_eV": 1.19}, {"dissociative ionisation": "e⁻ + MoCl4Br → MoCl3Br + Cl⁺ + 2 e⁻", "eV": {"ωB97M-V": 14.67, "PBE0-D3(BJ)": 14.84, "r²SCAN-D4": 15.1, "B2GP-PLYP-D3(BJ)": 14.92, "CCSD(T)": 14.76}, "agreement": "They agree on its sign, and span 0.43 eV (3% of ωB97M-V's).", "of_which_eV": {"zero-point": -0.05, "spin–orbit": 0.0}, "dissociation_energy_of_MoCl4Br⁺_into_these_in_ωB97M-V_eV": 5.3}, {"dissociative attachment": "e⁻ + MoCl4Br → MoCl3Br⁻ + Cl", "eV": {"ωB97M-V": -1.27, "PBE0-D3(BJ)": -0.85, "r²SCAN-D4": -0.47, "B2GP-PLYP-D3(BJ)": -0.62, "CCSD(T)": -0.98}, "agreement": "They agree on its sign, and span 0.80 eV (63% of ωB97M-V's).", "of_which_eV": {"zero-point": -0.07, "spin–orbit": -0.02}, "dissociation_energy_of_MoCl4Br⁻_into_these_in_ωB97M-V_eV": 3.15}, {"dissociative attachment": "e⁻ + MoCl4Br → MoCl3Br + Cl⁻", "eV": {"ωB97M-V": -1.9, "PBE0-D3(BJ)": -1.66, "r²SCAN-D4": -1.49, "B2GP-PLYP-D3(BJ)": -1.47, "CCSD(T)": -1.66}, "agreement": "They agree on its sign, and span 0.43 eV (23% of ωB97M-V's).", "of_which_eV": {"zero-point": -0.05, "spin–orbit": 0.02}, "dissociation_energy_of_MoCl4Br⁻_into_these_in_ωB97M-V_eV": 2.52}, {"ion pair": "e⁻ + MoCl4Br → MoCl3Br⁺ + Cl⁻ + e⁻", "eV": {"ωB97M-V": 6.97, "PBE0-D3(BJ)": 7.03, "r²SCAN-D4": 7.0, "B2GP-PLYP-D3(BJ)": 6.99, "CCSD(T)": 7.01}, "agreement": "They agree on its sign, and span 0.06 eV (1% of ωB97M-V's).", "of_which_eV": {"zero-point": -0.03, "spin–orbit": 0.01}}]}, {"parts": [{"species": "MoCl4", "name": "molybdenum tetrachloride", "spins": {"MoCl4": "triplet", "MoCl4⁺": "doublet", "MoCl4⁻": "quartet"}, "in_ωB97M-V_eV": {"adiabatic ionisation energy": 8.97, "adiabatic electron affinity": 2.92}}, {"species": "Br", "name": "bromine atom", "spins": {"Br": "doublet", "Br⁺": "triplet", "Br⁻": "singlet"}, "in_ωB97M-V_eV": {"adiabatic ionisation energy": 11.71, "adiabatic electron affinity": 3.23}}], "thresholds": [{"bond dissociation energy at 0 K": "MoCl4Br → MoCl4 + Br", "eV": {"ωB97M-V": 1.0, "PBE0-D3(BJ)": 1.29, "r²SCAN-D4": 1.5, "B2GP-PLYP-D3(BJ)": 1.51, "CCSD(T)": 1.27}, "agreement": "They agree on its sign, and span 0.51 eV (51% of ωB97M-V's).", "of_which_eV": {"zero-point": -0.04, "spin–orbit": -0.13}}, {"dissociative ionisation": "e⁻ + MoCl4Br → MoCl4⁺ + Br + 2 e⁻", "eV": {"ωB97M-V": 9.97, "PBE0-D3(BJ)": 10.09, "r²SCAN-D4": 10.12, "B2GP-PLYP-D3(BJ)": 10.11, "CCSD(T)": 10.06}, "agreement": "They agree on its sign, and span 0.15 eV (2% of ωB97M-V's).", "of_which_eV": {"zero-point": -0.02, "spin–orbit": -0.13}, "dissociation_energy_of_MoCl4Br⁺_into_these_in_ωB97M-V_eV": 0.6}, {"dissociative ionisation": "e⁻ + MoCl4Br → MoCl4 + Br⁺ + 2 e⁻", "eV": {"ωB97M-V": 12.71, "PBE0-D3(BJ)": 13.04, "r²SCAN-D4": 13.32, "B2GP-PLYP-D3(BJ)": 13.18, "CCSD(T)": 12.94}, "agreement": "They agree on its sign, and span 0.61 eV (5% of ωB97M-V's).", "of_which_eV": {"zero-point": -0.04, "spin–orbit": -0.18}, "dissociation_energy_of_MoCl4Br⁺_into_these_in_ωB97M-V_eV": 3.34}, {"dissociative attachment": "e⁻ + MoCl4Br → MoCl4⁻ + Br", "eV": {"ωB97M-V": -1.93, "PBE0-D3(BJ)": -1.41, "r²SCAN-D4": -1.0, "B2GP-PLYP-D3(BJ)": -1.16, "CCSD(T)": -1.56}, "agreement": "They agree on its sign, and span 0.93 eV (48% of ωB97M-V's).", "of_which_eV": {"zero-point": -0.07, "spin–orbit": -0.13}, "dissociation_energy_of_MoCl4Br⁻_into_these_in_ωB97M-V_eV": 2.49}, {"dissociative attachment": "e⁻ + MoCl4Br → MoCl4 + Br⁻", "eV": {"ωB97M-V": -2.23, "PBE0-D3(BJ)": -1.97, "r²SCAN-D4": -1.82, "B2GP-PLYP-D3(BJ)": -1.73, "CCSD(T)": -1.99}, "agreement": "They agree on its sign, and span 0.50 eV (22% of ωB97M-V's).", "of_which_eV": {"zero-point": -0.04, "spin–orbit": 0.02}, "dissociation_energy_of_MoCl4Br⁻_into_these_in_ωB97M-V_eV": 2.19}, {"ion pair": "e⁻ + MoCl4Br → MoCl4⁺ + Br⁻ + e⁻", "eV": {"ωB97M-V": 6.74, "PBE0-D3(BJ)": 6.83, "r²SCAN-D4": 6.79, "B2GP-PLYP-D3(BJ)": 6.88, "CCSD(T)": 6.8}, "agreement": "They agree on its sign, and span 0.14 eV (2% of ωB97M-V's).", "of_which_eV": {"zero-point": -0.02, "spin–orbit": 0.02}}]}], "notes": ["In ωB97M-V the lowest dissociative ionisation here is e⁻ + MoCl4Br → MoCl4⁺ + Br + 2 e⁻, at 9.97 eV. It's the lowest in the other methods too.", "In ωB97M-V the lowest dissociative attachment here is e⁻ + MoCl4Br → MoCl4 + Br⁻, at -2.23 eV. It's the lowest in the other methods too."]}, "structures": [{"species": "MoCl4Br", "spin": "doublet", "⟨S²⟩_in_ωB97M-V": 0.76, "starts_relaxed": {"by the learned potential": 16, "by DFT": 8}, "in_ωB97X-D3(BJ)": {"parts": [{"part": "Mo", "count": 1, "Hirshfeld_charge_e": 0.63, "Hirshfeld_spin": 0.8}, {"part": "Cl", "count": 2, "distances_Å": {"Mo–Cl": 2.279}, "Hirshfeld_charge_e": -0.19, "Hirshfeld_spin": 0.07}, {"part": "Cl", "count": 1, "distances_Å": {"Mo–Cl": 2.188}, "Hirshfeld_charge_e": -0.05, "Hirshfeld_spin": -0.01}, {"part": "Cl", "count": 1, "distances_Å": {"Mo–Cl": 2.227}, "Hirshfeld_charge_e": -0.12, "Hirshfeld_spin": 0.03}, {"part": "Br", "count": 1, "distances_Å": {"Mo–Br": 2.369}, "Hirshfeld_charge_e": -0.08, "Hirshfeld_spin": 0.04}], "angles_degrees": {"Br–Mo–Cl": [88, 117, 122], "Cl–Mo–Cl": [88, 94, 95, 121, 171]}, "zero_point_energy_eV": 0.179, "harmonic_wavenumbers_cm⁻¹": "16 78 134 148 164 172 195 295 366 410 436 466", "atoms_Å": "Mo 0.000 0.000 0.000; Cl 1.371 -0.013 1.820; Cl -1.281 -0.329 -1.856; Cl -0.559 2.104 0.217; Cl -1.170 -1.619 0.985; Br 1.901 -0.476 -1.330"}}, {"species": "MoCl4Br⁺", "spin": "singlet", "spins_relaxed": ["singlet", "triplet"], "electronic_energies_of_other_low_spins_over_this_one_eV": {"triplet": {"ωB97M-V": 0.38, "PBE0-D3(BJ)": 0.55, "r²SCAN-D4": 0.8, "B2GP-PLYP-D3(BJ)": 0.97}}, "starts_relaxed": {"by the learned potential": 42, "by DFT": 18}, "in_ωB97X-D3(BJ)": {"parts": [{"part": "Mo", "count": 1, "Hirshfeld_charge_e": 0.75}, {"part": "Cl", "count": 4, "distances_Å": {"Mo–Cl": 2.212}, "Hirshfeld_charge_e": 0.01}, {"part": "Br", "count": 1, "distances_Å": {"Mo–Br": 2.268}, "Hirshfeld_charge_e": 0.2}], "angles_degrees": {"Br–Mo–Cl": [104, 107], "Cl–Mo–Cl": [86, 146, 153]}, "zero_point_energy_eV": 0.194, "harmonic_wavenumbers_cm⁻¹": "20 113 123 158 166 174 259 347 378 462 464 468", "atoms_Å": "Mo 0.000 0.000 0.000; Cl 0.809 0.253 2.043; Cl -1.662 -0.067 -1.458; Cl -0.303 2.188 0.013; Cl -0.741 -1.958 0.702; Br 1.842 -0.405 -1.260"}}, {"species": "MoCl4Br⁻", "spin": "triplet", "⟨S²⟩_in_ωB97M-V": 2.01, "spins_relaxed": ["singlet", "triplet"], "electronic_energies_of_other_low_spins_over_this_one_eV": {"singlet": {"ωB97M-V": 0.36, "PBE0-D3(BJ)": 0.35, "r²SCAN-D4": 0.38, "B2GP-PLYP-D3(BJ)": 0.37, "note": "This is a mixture of spins (⟨S²⟩ is 1.00 in ωB97M-V), so the pure singlet's gap may differ much. It's probably about twice as large."}}, "starts_relaxed": {"by the learned potential": 42, "by DFT": 18}, "in_ωB97X-D3(BJ)": {"parts": [{"part": "Mo", "count": 1, "Hirshfeld_charge_e": 0.49, "Hirshfeld_spin": 1.64}, {"part": "Cl", "count": 3, "distances_Å": {"Mo–Cl": 2.261}, "Hirshfeld_charge_e": -0.24, "Hirshfeld_spin": 0.05}, {"part": "Cl", "count": 1, "distances_Å": {"Mo–Cl": 2.376}, "Hirshfeld_charge_e": -0.38, "Hirshfeld_spin": 0.11}, {"part": "Br", "count": 1, "distances_Å": {"Mo–Br": 2.531}, "Hirshfeld_charge_e": -0.39, "Hirshfeld_spin": 0.1}], "angles_degrees": {"Br–Mo–Cl": [90, 180], "Cl–Mo–Cl": [90, 120]}, "zero_point_energy_eV": 0.162, "harmonic_wavenumbers_cm⁻¹": "71 71 129 129 144 151 151 221 323 375 425 425", "atoms_Å": "Mo 0.000 0.000 0.000; Cl -2.034 0.781 0.605; Cl 1.013 1.960 0.881; Cl 0.840 0.480 -2.043; Cl 1.195 -1.272 1.437; Br -1.085 -2.085 -0.938"}}], "notes_on_the_results": {"doubts": ["ωB97M-V is 0.41 eV from CCSD(T) for the vertical ionisation energy (and over 0.35 eV for 1 threshold), so the main value is unsure.", "CCSD(T) is unsure, since its triples move it by 0.90 eV for e⁻ + MoCl4Br → MoCl3Br⁻ + Cl (and over 0.6 eV for the vertical ionisation energy and 4 more thresholds)."]}, "run_times": ["search over shapes, conformers and spins, with the learned potential OrbMol-v2, 2 runs (5 to 6 atoms): 11 to 18 s each on 4 vCPUs (AMD EPYC, Intel Xeon).", "ωB97X-D3(BJ) relaxations of a neutral species, with its vibrations, and its single points in four functionals and with spin–orbit coupling, and its ions at that structure, its Hartree–Fock orbitals and its dipole in small fields, in PySCF, 3 runs (5 to 6 atoms): 908 to 2,539 s each on 8 vCPUs (AMD EPYC, Intel Xeon).", "CCSD(T) in a quadruple-zeta basis, in PySCF, 6 runs (6 atoms): 676 to 9,724 s each on 32 vCPUs (AMD EPYC, Intel Xeon).", "search over the ions' shapes, conformers and spins, with the learned potential OrbMol-v2, 3 runs (5 to 6 atoms): 18 to 64 s each on 4 vCPUs (AMD EPYC, Intel Xeon).", "ωB97X-D3(BJ) relaxations of a cation, with its vibrations, and its single points in four functionals and with spin–orbit coupling, in PySCF, 3 runs (5 to 6 atoms): 556 to 3,286 s each on 8 vCPUs (AMD EPYC).", "ωB97X-D3(BJ) relaxations of an anion, with its vibrations, and its single points in four functionals and with spin–orbit coupling, in PySCF, 3 runs (5 to 6 atoms): 1,162 to 2,874 s each on 8 vCPUs (AMD EPYC, Intel Xeon).", "CCSD(T) in a quadruple-zeta basis, in PySCF, 12 runs (5 atoms): 1,233 to 4,319 s each on 16 vCPUs (AMD EPYC, Intel Xeon).", "ωB97X-D3(BJ) relaxations of a neutral species, with its vibrations, and its single points in four functionals and with spin–orbit coupling, and its ions at that structure, its Hartree–Fock orbitals and its dipole in small fields, in PySCF, 2 runs (1 atoms): 18 to 20 s each on 4 vCPUs (AMD EPYC).", "CCSD(T) in a quadruple-zeta basis, in PySCF, 6 runs (1 atoms): 6 to 16 s each on 4 vCPUs (AMD EPYC).", "ωB97X-D3(BJ) relaxations of a cation, with its vibrations, and its single points in four functionals and with spin–orbit coupling, in PySCF, 2 runs (1 atoms): 14 to 17 s each on 4 vCPUs (AMD EPYC).", "ωB97X-D3(BJ) relaxations of an anion, with its vibrations, and its single points in four functionals and with spin–orbit coupling, in PySCF, 2 runs (1 atoms): 13 to 22 s each on 4 vCPUs (AMD EPYC)."]}